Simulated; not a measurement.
{"formula": "HfOs", "space_group": "Pm-3m", "property": "plasma frequency and Fermi velocity", "method": {"name": "r²SCAN", "program": "The DFT code and BoltzTraP2 26.3.1", "known_error": "In our tests on 28 metals, its plasma frequencies missed the measured ones by 13% in the median and were mostly too high, most of all in the magnets Fe and FeSn, at 1.7 and 2.6 times the measured."}, "notes": ["BoltzTraP2 interpolated the bands from 506 irreducible k-points. The sums over the Fermi surface are at 300 K, without spin–orbit coupling. The plasma frequency is Drude's, unscreened. All electrons are taken to have one mean free path λ, which isn't calculated. Correlations that make electrons heavier are left out."], "values": {"plasma_frequency_eV": 4.03, "rms_fermi_velocity_1e5_m_per_s": 9.11, "resistivity_times_mean_free_path_1e-16_ohm_m2": 27.8}, "structure": {"cell": {"a": 3.244}, "sites": [["Hf", "1a", 0, 0, 0], ["Os", "1b", 0.5, 0.5, 0.5]], "relaxed_in": "r²SCAN", "starting_structure": "a measured one from the Crystallography Open Database"}, "ground_state": {"method": "r²SCAN", "program": "dft", "energy_above_hull_meV_per_atom": 0, "magnetic_order": "none"}, "notes_on_the_results": {"notes": ["On their own k-mesh, these sums have 0.13 states per eV and atom at the Fermi level."]}, "run_times": {"this_property": ["r²SCAN single point with band energies, 5 runs (2 atoms, 1,372 k-points): from 6 s (bands at 204 k-points) to 18 s (bands at 506 k-points) on 4 vCPUs, summing to 49 s.", "BoltzTraP2, band interpolation and Boltzmann transport, 3 runs (2 atoms, 3 bands): from 7 s (91 irreducible k-points) to 11 s (506 irreducible k-points) on 4 vCPUs (AMD EPYC), summing to 25 s.", "Together these used 4.9 vCPU-minutes."]}}